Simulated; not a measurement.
{"formula": "SrCuP", "space_group": "P6_3/mmc", "property": "optical response and colour of a metal", "method": {"name": "r²SCAN", "program": "dft", "known_error": "In our tests on 21 metals, its reflectance near 633 nm missed the measured one by 4 percentage points in the median, but by 19 to 28 in copper, TiN and AuAl₂, and in an earlier test by 38 in VN."}, "notes": ["The spectrum is that of independent particles, without local fields or spin–orbit coupling. The free electrons' damping isn't calculated, but taken as 0.1 eV. The transitions between bands are smeared by 0.1 eV, and their lifetimes, which would smooth peaks and dips, are left out.", "A reflectance is a flat surface's at normal incidence, and the colour is that of its mirror reflection in daylight. They and ε are means over polarisations. The film is free-standing and has that mean ε, and the sunlight is AM1.5G. The sphere is far smaller than the wavelength, and a value for a range is a mean over photon energy.", "r²SCAN puts the filled d bands of Cu too high, so any transitions from them begin too low, in a true metal by some tenths of an eV."], "caution": "Some of these results are doubtful; see the notes after them.", "structure": {"cell": {"a": 4.104, "c": 8.514}, "sites": [["Sr", "2a", 0, 0, 0], ["Cu", "2c", "1/3", "2/3", 0.25], ["P", "2d", "1/3", "2/3", 0.75]], "relaxed_in": "r²SCAN", "starting_structure": "a calculated one from the Materials Project"}, "values": {"unscreened_plasma_energy_of_free_electrons_eV": null, "polarisation_of_plasmon_and_onset": "none, as they are those of the mean ε", "lowest_plasmon_eV": null, "interband_onset_eV": 1.69, "reflectance_percent": {"450 nm": 43, "550 nm": 46, "633 nm": 42, "650 nm": 41}, "permittivity_at_633_nm": {"ε1": 20, "ε2": 7.0}, "interband_ε2": {"0.5 eV": 0.01, "0.75 eV": 0.01, "1 eV": 0.05, "1.25 eV": 0.05, "1.5 eV": 0.14, "2 eV": 8.0, "3 eV": 11, "5 eV": 6.6}, "colour_CIELAB": {"L*": 73, "a*": -3, "b*": 1, "C*": 3}, "sunlight_absorbed_by_an_opaque_piece_percent": 63, "daylight_through_a_10_nm_film_percent": 25, "width_of_hyperbolic_range_eV": 0.0, "absorption_of_a_small_sphere_in_water_um2_per_um3": {"400 to 700 nm": 9.5, "700 to 1350 nm": 0.12}, "mean_interband_ε2_from_800_to_2500_nm": 0.05}, "ground_state": {"method": "r²SCAN", "program": "dft", "energy_above_hull_meV_per_atom": 0, "magnetic_order": "none"}, "notes_on_the_results": {"notes": ["In this method it is a semimetal, whose few free carriers depend on how the Fermi level is smeared. Their plasma energy comes out about 0.7 eV (0.9 across c and 0.4 along c), which is too rough to count as a value, and the plasmon gets none either.", "Up to 8 eV, the mean ε₂ of the transitions between bands has local peaks of 19 at 2.4 eV and 7.4 at 6.4 eV. It first reaches 1 at 1.69 eV.", "At 633 nm, depending on the polarisation, it reflects 45% across c and 37% along c, a contrast of 8 points.", "The absorption of a small sphere of it in water has no strong, clear peak between 0.5 and 5 eV, but rises to 65 μm² per μm³ by 5 eV. The sphere's plasmon needs ε₁ near −3.5 and a small ε₂.", "From 4.75 eV to 5.64 eV, ε₁ is negative for one polarisation and positive for another, and that is the widest of several such stretches. But to count as hyperbolic it has to be larger in size than ε₂ in both, and no such range is 0.05 eV wide. Within that stretch it comes nearest at 5.36 eV, where ε is −1.1 + 5.5i across c and 3.1 + 3.4i along c.", "The remaining notes are on the crystal's structure and ground state.", "The ground state's bands, in r²SCAN, touch or overlap only slightly, and that functional can close a real gap."]}, "run_times": {"this_property": ["r²SCAN single point with independent-particle optics (6 atoms, 605 k-points, 46 empty bands): 5.9 min on 4 vCPUs (AMD EPYC)."]}}